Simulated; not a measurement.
{"material": "ZrNi₂Si₂ on 3C-SiC(001)", "family": "contacts to silicon carbide", "design": {"semiconductor": "3C-SiC", "face": "(001)", "contact": "ZrNi2Si2"}, "name": "ZrNi₂Si₂ on 3C-SiC(001)", "semiconductor": "3C-SiC", "semiconductor_face": "(001)", "contact": "ZrNi2Si2", "contact_structure": "relaxed from COD 1530965", "contact_space_group": "I4/mmm", "spin": "none, so any magnetic order is left out", "terminating_element": null, "segregated_element": null, "method": "Periodic cells of alternating semiconductor and contact, each with two interfaces and its own orientation of the contact, which takes the strain. The learned potential PET-MAD chose each cell's endings and arrangement. Our DFT code then relaxed all but the semiconductor's middle in r²SCAN (PAW, 480 eV). A barrier joins r²SCAN's Fermi level to the bulk's HSE06 band edges through the electrostatic potential in that middle, with spin–orbit coupling in the valence edge. It and the interface energy are means of the cell's two interfaces. The interface energy is against the bulk semiconductor and the strained contact, whose strain energy is the learned potential's, at the chemical potentials given, which are in the middle of any range that is left free, and against the pure element for any added atoms. That with no reservoir has each cell at the potentials that favour it least, of those that the two crystals allow. A relaxation has settled once its forces are under 0.12 eV/Å and the next step promises under 0.03 eV, or once they are under 0.35 eV/Å and two steps have gained under 0.03 eV.", "check_against_measurements": {"summary": "This method failed its comparison with measurements on such contacts. Against 8 published barriers of cleanly laid or reacted contacts on bare 6H-SiC, it was 0.39 eV off (root mean square), and 0.18 eV too high on average. Seven more, on oxygen-covered 3C-SiC, were 0.71 eV too low. Over all 15, the difference between two contacts was 0.51 eV off, which is worse than the 0.41 eV of predicting none, and had the right sign in only 12 of 23 pairs that differ by 0.2 eV or more. Most compounds, and interface energies, are unchecked. The calculated gaps are 0.11 to 0.14 eV under the measured ones in Hara's thesis (Kyoto University). So these values are this method's, and aren't known to be a real contact's.", "properties": {}}, "notes": ["every interface is clean and at 0 K; the search lets the outer 3 to 4 Å of each crystal mix, which for a reactive metal can take up most or all of the contact, as that may be only 11 Å thick", "the search is short and can miss the lowest arrangement, and the barriers have no image lowering or band bending", "the k-mesh is shifted to leave out the zone's centre, so states at a band's very edge aren't sampled; a negative barrier means that the Fermi level lies in the band, and its size is rough", "VASP supplied the band edges' small steps from the k-mesh to the true extrema, and the spin–orbit shift"], "electron_barrier_eV": 0.55, "hole_barrier_eV": 1.68, "hse06_band_gap_eV": 2.22, "interface_energy_J_per_m2": 2.37, "interface_energy_with_no_reservoir_J_per_m2": 3.09, "values_are": "means over the cells", "cells_without_a_result": 0, "barrier_standard_error_eV": 0.19, "barrier_standard_error_is": "from the 0.27 eV by which such a contact's cells usually scatter", "chemical_potentials_against_the_elements_eV": {"Si": -0.36, "C": -0.36, "Zr": -1.76, "Ni": -0.88}, "cells": [{"contact_face": "(001)", "contact_strains_percent": [3.8, 3.8], "area_angstrom2": 75.8, "formula": "C72Ni39Si110Zr16", "electron_barrier_eV": 0.57, "hole_barrier_eV": 1.66, "interface_energy_J_per_m2": 2.45, "rough_electron_barriers_at_the_semiconductors_upper_and_lower_faces_from_the_field_in_its_middle_eV": [0.74, 0.4], "k_mesh": [4, 4, 1], "largest_force_eV_per_angstrom": 0.038, "relaxation_settled": true, "thickest_mixed_layer_angstrom": 0.0, "contact_atoms": 85, "contact_atoms_over_3.6_angstrom_from_the_semiconductors": 55, "structure_from_the_learned_potential": {"lattice_angstrom": [[6.157, 6.157, 0.0], [-6.157, 6.157, 0.0], [4.065, -2.119, 37.058]], "species": ["Zr", "Zr", "Zr", "Zr", "Zr", "Si", "Si", "Si", "Si", "Si", "Ni", "Ni", "Ni", "Ni", "Ni", "Ni", "Ni", "Ni", "Ni", "Zr", "Si", "Si", "Si", "Si", "Si", "Si", "Si", "Si", "C", "C", "C", "C", "C", "C", "C", "C", "Si", "Si", "Si", "Si", "Si", "Si", "Si", "Si", "C", "C", "C", "C", "C", "C", "C", "C", "Si", "Si", "Si", "Si", "Si", "Si", "Si", "Si", "C", "C", "C", "C", "C", "C", "C", "C", "Si", "Si", "Si", "Si", "Si", "Si", "Si", "Si", "C", "C", "C", "C", "C", "C", "C", "C", "Si", "Si", "Si", "Si", "Si", "Si", "Si", "Si", "C", "C", "C", "C", "C", "C", "C", "C", "Si", "Si", "Si", "Si", "Si", "Si", "Si", "Si", "C", "C", "C", "C", "C", "C", "C", "C", "Si", "Si", "Si", "Si", "Si", "Si", "Si", "Si", "C", "C", "C", "C", "C", "C", "C", "C", "Si", "Si", "Si", "Si", "Si", "Si", "Si", "Si", "C", "C", "C", "C", "C", "C", "C", "C", "Si", "Si", "Si", "Si", "Si", "Si", "Si", "Si", "C", "C", "C", "C", "C", "C", "C", "C", "Si", "Si", "Si", "Si", "Si", "Si", "Si", "Si", "Ni", "Ni", "Ni", "Ni", "Ni", "Ni", "Ni", "Ni", "Ni", "Ni", "Si", "Si", "Si", "Si", "Si", "Zr", "Zr", "Zr", "Zr", "Zr", "Si", "Si", "Si", "Si", "Si", "Ni", "Ni", "Ni", "Ni", "Ni", "Ni", "Ni", "Ni", "Ni", "Ni", "Si", "Si", "Si", "Si", "Si", "Zr", "Zr", "Zr", "Zr", "Zr", "Si", "Si", "Si", "Si", "Si", "Ni", "Ni", "Ni", "Ni", "Ni", "Ni", "Ni", "Ni", "Ni", "Ni", "Si", "Si", "Si", "Si", "Si"], "cartesian_positions_angstrom": [[-0.777, 4.3, -14.65], [0.521, 8.126, -14.622], [3.034, 3.174, -14.609], [4.164, 6.799, -14.578], [-4.369, 5.549, -14.55], [-0.771, 10.642, -13.446], [2.939, 9.222, -13.42], [1.628, 5.659, -13.201], [0.789, 2.342, -13.093], [-1.677, 6.569, -13.135], [-1.421, 8.78, -12.448], [-1.281, 2.529, -12.387], [1.002, 9.725, -12.346], [-3.538, 7.494, -12.259], [3.426, 4.794, -12.217], [2.824, 7.363, -12.142], [-2.896, 4.869, -12.142], [-0.14, 4.721, -12.08], [0.302, 7.215, -12.051], [0.023, 0.082, -11.585], [1.579, 4.667, -10.488], [-1.649, 7.691, -10.434], [-4.354, 4.532, -10.377], [4.281, 7.79, -10.364], [-1.559, 4.614, -10.342], [4.418, 4.545, -10.319], [1.628, 7.689, -10.295], [-4.322, 7.757, -10.266], [4.65, 6.172, -9.332], [-4.646, 6.143, -9.313], [1.551, 3.132, -9.278], [-1.542, 6.173, -9.269], [1.541, 6.135, -9.245], [-1.551, 9.21, -9.242], [-1.578, 3.098, -9.213], [1.563, 9.228, -9.214], [-0.002, 3.085, -8.198], [3.081, 6.156, -8.187], [-0.001, 0.006, -8.188], [-3.075, 6.16, -8.186], [-0.002, 6.157, -8.183], [-0.001, 9.238, -8.177], [3.074, 3.091, -8.153], [-3.08, 3.086, -8.11], [0.007, 1.541, -7.103], [-0.007, 10.786, -7.097], [-0.005, 4.617, -7.09], [0.003, 7.698, -7.087], [-3.09, 7.695, -7.087], [3.092, 4.63, -7.079], [3.089, 7.682, -7.071], [-3.089, 4.64, -7.066], [1.537, 4.623, -5.995], [-1.538, 7.695, -5.995], [-1.53, 1.536, -5.991], [-4.621, 7.697, -5.992], [1.538, 7.691, -5.988], [-1.537, 4.623, -5.988], [4.622, 4.623, -5.986], [1.531, 10.785, -5.986], [-1.538, 3.078, -4.904], [-1.539, 6.16, -4.9], [-4.622, 6.162, -4.898], [1.539, 3.081, -4.905], [1.537, 6.156, -4.899], [1.538, 9.238, -4.904], [-1.539, 9.236, -4.904], [4.622, 6.159, -4.898], [0.0, 0.0, -3.81], [0.0, 3.079, -3.81], [-3.079, 3.079, -3.81], [-3.079, 6.157, -3.81], [3.079, 3.079, -3.81], [3.079, 6.157, -3.81], [0.0, 6.157, -3.81], [0.0, 9.236, -3.81], [0.0, 1.539, -2.721], [0.0, 4.618, -2.721], [-3.079, 4.618, -2.721], [-3.079, 7.696, -2.721], [3.079, 4.618, -2.721], [3.079, 7.696, -2.721], [0.0, 7.696, -2.721], [0.0, 10.775, -2.721], [1.539, 10.775, -1.633], [1.539, 1.539, -1.633], [4.618, 7.696, -1.633], [-1.539, 4.618, -1.633], [-1.539, 7.696, -1.633], [4.618, 4.618, -1.633], [1.539, 4.618, -1.633], [1.539, 7.696, -1.633], [-4.618, 6.157, -0.544], [1.539, 3.079, -0.544], [-1.539, 3.079, -0.544], [-1.539, 6.157, -0.544], [-1.539, 9.236, -0.544], [4.618, 6.157, -0.544], [1.539, 6.157, -0.544], [1.539, 9.236, -0.544], [-3.079, 3.079, 0.544], [-3.079, 6.157, 0.544], [0.0, 0.0, 0.544], [0.0, 3.079, 0.544], [0.0, 6.157, 0.544], [0.0, 9.236, 0.544], [3.079, 3.079, 0.544], [3.079, 6.157, 0.544], [-3.079, 4.618, 1.633], [-3.079, 7.696, 1.633], [0.0, 1.539, 1.633], [0.0, 4.618, 1.633], [0.0, 7.696, 1.633], [0.0, 10.775, 1.633], [3.079, 4.618, 1.633], [3.079, 7.696, 1.633], [4.618, 7.696, 2.721], [-1.539, 4.618, 2.721], [-4.618, 4.618, 2.721], [1.539, 1.539, 2.721], [1.539, 4.618, 2.721], [1.539, 7.696, 2.721], [-1.539, 7.696, 2.721], [4.618, 4.618, 2.721], [-1.539, 3.079, 3.81], [-1.539, 6.157, 3.81], [-4.618, 6.157, 3.81], [1.539, 3.079, 3.81], [1.539, 6.157, 3.81], [1.539, 9.236, 3.81], [-1.539, 9.236, 3.81], [4.618, 6.157, 3.81], [-0.004, 0.003, 4.904], [-0.001, 3.075, 4.896], [-3.083, 3.074, 4.9], [-3.079, 6.16, 4.903], [3.079, 3.081, 4.895], [3.078, 6.154, 4.909], [0.006, 6.152, 4.906], [0.007, 9.23, 4.899], [-0.003, 10.77, 5.984], [-3.075, 7.711, 5.986], [-3.087, 4.61, 5.988], [0.007, 4.603, 5.994], [0.028, 7.693, 5.996], [-0.02, 1.549, 5.997], [3.08, 4.607, 5.999], [3.073, 7.697, 6.003], [-1.542, 4.597, 7.066], [-1.516, 7.708, 7.063], [1.53, 1.561, 7.065], [1.526, 10.779, 7.079], [-1.53, 10.752, 7.084], [1.545, 4.597, 7.097], [4.595, 7.702, 7.104], [1.556, 7.689, 7.123], [-1.524, 6.151, 8.077], [-4.635, 6.189, 8.128], [4.607, 6.144, 8.149], [1.524, 9.244, 8.194], [1.578, 6.124, 8.212], [-1.502, 9.223, 8.19], [1.526, 3.068, 8.198], [-1.577, 3.075, 8.222], [-3.054, 6.201, 9.163], [-0.025, 6.091, 9.212], [-0.018, 0.05, 9.228], [3.142, 5.939, 9.324], [-3.058, 9.152, 9.282], [-3.13, 3.323, 9.302], [-0.024, 3.089, 9.348], [0.018, 9.246, 9.396], [-2.82, 7.58, 10.916], [-3.13, 4.87, 10.951], [-0.187, 7.412, 10.986], [-0.609, 1.429, 10.975], [-0.273, 4.704, 10.986], [3.694, 4.385, 11.011], [0.254, 11.14, 11.02], [1.61, 9.017, 11.273], [1.436, 2.915, 11.284], [2.946, 6.906, 11.327], [-2.345, 2.784, 11.836], [-4.818, 6.844, 11.86], [1.8, 5.022, 12.0], [-0.6, 9.402, 12.073], [-1.627, 6.069, 12.186], [4.646, 5.854, 13.29], [0.832, 7.187, 13.49], [-2.827, 8.461, 13.489], [-0.28, 3.542, 13.497], [-4.079, 4.654, 13.486], [-1.614, 5.95, 14.522], [3.387, 8.392, 14.262], [2.104, 4.752, 14.418], [0.922, 0.991, 14.31], [-0.364, 9.612, 14.478], [-0.967, 7.787, 15.686], [-2.202, 4.044, 15.623], [2.766, 6.594, 15.566], [1.488, 2.852, 15.587], [0.271, 11.503, 15.59], [-3.47, 6.57, 15.654], [1.558, 8.998, 15.586], [0.265, 5.324, 15.667], [-0.948, 1.617, 15.507], [3.946, 4.125, 15.615], [-2.828, 8.425, 16.77], [-4.046, 4.7, 16.764], [0.921, 7.174, 16.768], [-0.354, 3.442, 16.759], [4.587, 5.97, 16.75], [2.112, 4.713, 17.912], [0.878, 1.016, 17.924], [-0.343, 9.637, 17.906], [-1.574, 5.939, 17.919], [3.349, 8.404, 17.928], [-2.811, 8.401, 19.094], [-4.028, 4.704, 19.093], [0.88, 7.158, 19.096], [-0.341, 3.503, 19.087], [4.567, 5.932, 19.075], [3.952, 4.089, 20.229], [-3.363, 6.533, 20.243], [1.447, 9.033, 20.223], [0.282, 5.324, 20.308], [-0.959, 1.635, 20.19], [1.502, 2.889, 20.232], [0.253, 11.44, 20.21], [-0.964, 7.776, 20.241], [-2.157, 4.154, 20.26], [2.717, 6.517, 20.243], [2.147, 4.684, 21.494], [0.885, 0.991, 21.313], [-0.392, 9.634, 21.454], [-1.548, 5.955, 21.539], [3.342, 8.424, 21.29]]}, "structure_relaxed_in_r2scan": {"lattice_angstrom": [[6.157, 6.157, 0.0], [-6.157, 6.157, 0.0], [4.049, -2.162, 37.054]], "species": ["Zr", "Zr", "Zr", "Zr", "Zr", "Si", "Si", "Si", "Si", "Si", "Ni", "Ni", "Ni", "Ni", "Ni", "Ni", "Ni", "Ni", "Ni", "Zr", "Si", "Si", "Si", "Si", "Si", "Si", "Si", "Si", "C", "C", "C", "C", "C", "C", "C", "C", "Si", "Si", "Si", "Si", "Si", "Si", "Si", "Si", "C", "C", "C", "C", "C", "C", "C", "C", "Si", "Si", "Si", "Si", "Si", "Si", "Si", "Si", "C", "C", "C", "C", "C", "C", "C", "C", "Si", "Si", "Si", "Si", "Si", "Si", "Si", "Si", "C", "C", "C", "C", "C", "C", "C", "C", "Si", "Si", "Si", "Si", "Si", "Si", "Si", "Si", "C", "C", "C", "C", "C", "C", "C", "C", "Si", "Si", "Si", "Si", "Si", "Si", "Si", "Si", "C", "C", "C", "C", "C", "C", "C", "C", "Si", "Si", "Si", "Si", "Si", "Si", "Si", "Si", "C", "C", "C", "C", "C", "C", "C", "C", "Si", "Si", "Si", "Si", "Si", "Si", "Si", "Si", "C", "C", "C", "C", "C", "C", "C", "C", "Si", "Si", "Si", "Si", "Si", "Si", "Si", "Si", "C", "C", "C", "C", "C", "C", "C", "C", "Si", "Si", "Si", "Si", "Si", "Si", "Si", "Si", "Ni", "Ni", "Ni", "Ni", "Ni", "Ni", "Ni", "Ni", "Ni", "Ni", "Si", "Si", "Si", "Si", "Si", "Zr", "Zr", "Zr", "Zr", "Zr", "Si", "Si", "Si", "Si", "Si", "Ni", "Ni", "Ni", "Ni", "Ni", "Ni", "Ni", "Ni", "Ni", "Ni", "Si", "Si", "Si", "Si", "Si", "Zr", "Zr", "Zr", "Zr", "Zr", "Si", "Si", "Si", "Si", "Si", "Ni", "Ni", "Ni", "Ni", "Ni", "Ni", "Ni", "Ni", "Ni", "Ni", "Si", "Si", "Si", "Si", "Si"], "cartesian_positions_angstrom": [[-0.75, 4.332, -14.662], [0.559, 8.1, -14.6], [3.006, 3.175, -14.597], [4.212, 6.804, -14.545], [-4.373, 5.614, -14.514], [-0.764, 10.619, -13.405], [2.956, 9.255, -13.426], [1.635, 5.7, -13.222], [0.726, 2.235, -13.17], [-1.721, 6.591, -13.15], [-1.477, 8.775, -12.398], [-1.291, 2.55, -12.353], [1.012, 9.722, -12.323], [-3.597, 7.432, -12.26], [3.423, 4.844, -12.199], [2.775, 7.414, -12.157], [-2.896, 4.872, -12.132], [-0.068, 4.658, -12.077], [0.247, 7.176, -12.025], [0.015, 0.09, -11.576], [1.572, 4.657, -10.462], [-1.628, 7.691, -10.41], [-4.342, 4.53, -10.374], [4.274, 7.79, -10.362], [-1.526, 4.601, -10.36], [4.393, 4.524, -10.308], [1.609, 7.697, -10.294], [-4.312, 7.746, -10.253], [4.64, 6.163, -9.341], [-4.64, 6.132, -9.312], [1.556, 3.119, -9.265], [-1.533, 6.16, -9.268], [1.538, 6.14, -9.24], [-1.545, 9.205, -9.221], [-1.576, 3.093, -9.207], [1.568, 9.232, -9.204], [-0.004, 3.073, -8.192], [3.074, 6.156, -8.182], [-0.002, -0.002, -8.187], [-3.065, 6.15, -8.183], [0.001, 6.156, -8.177], [0.005, 9.241, -8.166], [3.076, 3.085, -8.138], [-3.075, 3.084, -8.105], [0.008, 1.533, -7.097], [-0.007, 10.784, -7.086], [-0.007, 4.612, -7.087], [0.006, 7.697, -7.081], [-3.088, 7.686, -7.082], [3.089, 4.628, -7.074], [3.092, 7.68, -7.067], [-3.089, 4.636, -7.06], [1.533, 4.622, -5.994], [-1.536, 7.693, -5.993], [-1.529, 1.534, -5.988], [-4.62, 7.692, -5.99], [1.54, 7.69, -5.987], [-1.536, 4.621, -5.986], [4.621, 4.622, -5.984], [1.531, 10.784, -5.983], [-1.538, 3.077, -4.903], [-1.537, 6.159, -4.899], [-4.622, 6.16, -4.895], [1.539, 3.078, -4.906], [1.538, 6.155, -4.898], [1.539, 9.237, -4.904], [-1.54, 9.235, -4.903], [4.622, 6.157, -4.896], [0.0, 0.0, -3.81], [0.0, 3.079, -3.81], [-3.079, 3.079, -3.81], [-3.079, 6.157, -3.81], [3.079, 3.079, -3.81], [3.079, 6.157, -3.81], [0.0, 6.157, -3.81], [0.0, 9.236, -3.81], [0.0, 1.539, -2.721], [0.0, 4.618, -2.721], [-3.079, 4.618, -2.721], [-3.079, 7.696, -2.721], [3.079, 4.618, -2.721], [3.079, 7.696, -2.721], [0.0, 7.696, -2.721], [0.0, 10.775, -2.721], [1.539, 10.775, -1.633], [1.539, 1.539, -1.633], [4.618, 7.696, -1.633], [-1.539, 4.618, -1.633], [-1.539, 7.696, -1.633], [4.618, 4.618, -1.633], [1.539, 4.618, -1.633], [1.539, 7.696, -1.633], [-4.618, 6.157, -0.544], [1.539, 3.079, -0.544], [-1.539, 3.079, -0.544], [-1.539, 6.157, -0.544], [-1.539, 9.236, -0.544], [4.618, 6.157, -0.544], [1.539, 6.157, -0.544], [1.539, 9.236, -0.544], [-3.079, 3.079, 0.544], [-3.079, 6.157, 0.544], [0.0, 0.0, 0.544], [0.0, 3.079, 0.544], [0.0, 6.157, 0.544], [0.0, 9.236, 0.544], [3.079, 3.079, 0.544], [3.079, 6.157, 0.544], [-3.079, 4.618, 1.633], [-3.079, 7.696, 1.633], [0.0, 1.539, 1.633], [0.0, 4.618, 1.633], [0.0, 7.696, 1.633], [0.0, 10.775, 1.633], [3.079, 4.618, 1.633], [3.079, 7.696, 1.633], [4.618, 7.696, 2.721], [-1.539, 4.618, 2.721], [-4.618, 4.618, 2.721], [1.539, 1.539, 2.721], [1.539, 4.618, 2.721], [1.539, 7.696, 2.721], [-1.539, 7.696, 2.721], [4.618, 4.618, 2.721], [-1.539, 3.079, 3.81], [-1.539, 6.157, 3.81], [-4.618, 6.157, 3.81], [1.539, 3.079, 3.81], [1.539, 6.157, 3.81], [1.539, 9.236, 3.81], [-1.539, 9.236, 3.81], [4.618, 6.157, 3.81], [-0.007, 0.008, 4.901], [-0.001, 3.079, 4.896], [-3.082, 3.081, 4.901], [-3.079, 6.166, 4.901], [3.078, 3.084, 4.895], [3.079, 6.162, 4.908], [0.006, 6.158, 4.904], [0.007, 9.232, 4.898], [-0.009, 10.775, 5.976], [-3.076, 7.715, 5.984], [-3.086, 4.62, 5.985], [0.01, 4.611, 5.987], [0.028, 7.697, 5.994], [-0.023, 1.553, 5.991], [3.078, 4.617, 5.989], [3.077, 7.708, 6.0], [-1.534, 4.618, 7.058], [-1.516, 7.71, 7.06], [1.523, 1.572, 7.058], [1.518, 10.795, 7.064], [-1.538, 10.76, 7.074], [1.547, 4.61, 7.09], [4.596, 7.716, 7.109], [1.563, 7.704, 7.117], [-1.514, 6.162, 8.084], [-4.638, 6.198, 8.115], [4.605, 6.15, 8.152], [1.521, 9.264, 8.18], [1.586, 6.143, 8.207], [-1.518, 9.231, 8.175], [1.519, 3.08, 8.176], [-1.565, 3.103, 8.224], [-3.062, 6.176, 9.152], [-0.007, 6.142, 9.21], [-0.01, 0.048, 9.216], [3.139, 5.935, 9.323], [-3.082, 9.096, 9.262], [-3.129, 3.411, 9.266], [-0.009, 3.158, 9.359], [0.002, 9.281, 9.364], [-2.902, 7.519, 10.932], [-3.16, 4.862, 10.982], [-0.311, 7.492, 10.971], [-0.633, 1.455, 10.954], [-0.066, 4.862, 11.03], [3.716, 4.296, 10.977], [0.253, 11.161, 11.022], [1.591, 8.985, 11.187], [1.42, 2.901, 11.227], [2.984, 6.814, 11.361], [-2.417, 2.721, 11.813], [-4.9, 6.872, 11.924], [1.938, 4.887, 12.124], [-0.554, 9.44, 12.107], [-1.618, 6.025, 12.156], [4.656, 5.794, 13.279], [0.824, 7.092, 13.413], [-2.803, 8.423, 13.474], [-0.293, 3.486, 13.433], [-4.079, 4.638, 13.466], [-1.615, 5.912, 14.5], [3.366, 8.341, 14.234], [2.124, 4.693, 14.49], [0.907, 0.96, 14.34], [-0.347, 9.569, 14.496], [-0.967, 7.745, 15.691], [-2.208, 3.992, 15.588], [2.766, 6.565, 15.572], [1.472, 2.801, 15.584], [0.267, 11.478, 15.587], [-3.468, 6.537, 15.652], [1.57, 8.939, 15.548], [0.255, 5.283, 15.645], [-0.973, 1.595, 15.483], [3.977, 4.081, 15.64], [-2.837, 8.391, 16.767], [-4.047, 4.649, 16.74], [0.923, 7.136, 16.762], [-0.367, 3.408, 16.754], [4.587, 5.949, 16.749], [2.104, 4.683, 17.926], [0.872, 0.981, 17.926], [-0.342, 9.611, 17.91], [-1.57, 5.903, 17.924], [3.341, 8.377, 17.929], [-2.81, 8.378, 19.095], [-4.037, 4.67, 19.073], [0.894, 7.13, 19.089], [-0.348, 3.463, 19.084], [4.564, 5.908, 19.07], [3.944, 4.073, 20.236], [-3.374, 6.505, 20.223], [1.458, 9.0, 20.238], [0.281, 5.301, 20.302], [-0.973, 1.598, 20.212], [1.504, 2.87, 20.238], [0.253, 11.42, 20.212], [-0.956, 7.754, 20.224], [-2.177, 4.108, 20.25], [2.724, 6.502, 20.271], [2.138, 4.666, 21.492], [0.89, 0.97, 21.309], [-0.383, 9.61, 21.445], [-1.562, 5.923, 21.479], [3.345, 8.396, 21.331]]}}, {"contact_face": "(110)", "contact_strains_percent": [5.9, -6.7], "area_angstrom2": 75.8, "formula": "C80Ni31Si124Zr18", "electron_barrier_eV": 0.53, "hole_barrier_eV": 1.7, "interface_energy_J_per_m2": 2.28, "rough_electron_barriers_at_the_semiconductors_upper_and_lower_faces_from_the_field_in_its_middle_eV": [0.35, 0.7], "k_mesh": [4, 4, 1], "largest_force_eV_per_angstrom": 0.078, "relaxation_settled": true, "thickest_mixed_layer_angstrom": 0.0, "contact_atoms": 85, "contact_atoms_over_3.6_angstrom_from_the_semiconductors": 65, "structure_from_the_learned_potential": {"lattice_angstrom": [[-6.157, 6.157, 0.0], [-3.079, -9.236, 0.0], [-0.515, 2.534, 39.797]], "species": ["Si", "Si", "Si", "Si", "Si", "Si", "Zr", "Zr", "Zr", "Ni", "Ni", "Ni", "Ni", "Ni", "Ni", "Zr", "Zr", "Zr", "Si", "Si", "Si", "Si", "Si", "Si", "Ni", "Si", "Si", "Si", "Si", "Si", "Si", "Si", "Si", "C", "C", "C", "C", "C", "C", "C", "C", "Si", "Si", "Si", "Si", "Si", "Si", "Si", "Si", "C", "C", "C", "C", "C", "C", "C", "C", "Si", "Si", "Si", "Si", "Si", "Si", "Si", "Si", "C", "C", "C", "C", "C", "C", "C", "C", "Si", "Si", "Si", "Si", "Si", "Si", "Si", "Si", "C", "C", "C", "C", "C", "C", "C", "C", "Si", "Si", "Si", "Si", "Si", "Si", "Si", "Si", "C", "C", "C", "C", "C", "C", "C", "C", "Si", "Si", "Si", "Si", "Si", "Si", "Si", "Si", "C", "C", "C", "C", "C", "C", "C", "C", "Si", "Si", "Si", "Si", "Si", "Si", "Si", "Si", "C", "C", "C", "C", "C", "C", "C", "C", "Si", "Si", "Si", "Si", "Si", "Si", "Si", "Si", "C", "C", "C", "C", "C", "C", "C", "C", "Si", "Si", "Si", "Si", "Si", "Si", "Si", "Si", "C", "C", "C", "C", "C", "C", "C", "C", "Si", "Si", "Si", "Si", "Si", "Si", "Si", "Si", "C", "C", "C", "C", "C", "C", "C", "C", "Si", "Si", "Si", "Si", "Si", "Si", "Si", "Si", "Si", "Si", "Si", "Si", "Si", "Si", "Zr", "Zr", "Zr", "Ni", "Ni", "Ni", "Ni", "Ni", "Ni", "Si", "Si", "Zr", "Zr", "Zr", "Si", "Si", "Si", "Si", "Ni", "Ni", "Ni", "Ni", "Ni", "Ni", "Zr", "Zr", "Zr", "Si", "Si", "Si", "Si", "Si", "Si", "Ni", "Ni", "Ni", "Ni", "Ni", "Ni", "Zr", "Zr", "Zr", "Si", "Si", "Si", "Si", "Si", "Si", "Ni", "Ni", "Ni", "Ni", "Ni", "Ni"], "cartesian_positions_angstrom": [[-7.733, -2.43, -15.415], [-4.59, -6.783, -15.417], [-2.666, -3.433, -15.382], [-6.587, 3.457, -15.38], [-3.734, 1.687, -15.37], [-5.508, -1.672, -15.375], [-2.092, -0.521, -15.393], [-7.155, 0.539, -15.393], [-6.16, -4.606, -15.342], [-3.082, -7.684, -14.118], [-5.661, 5.155, -14.077], [-3.587, -5.132, -14.076], [-4.624, 0.008, -14.071], [-4.096, -2.614, -13.852], [-5.147, 2.638, -13.858], [-1.545, -3.07, -12.855], [-2.67, 1.93, -12.835], [-6.57, -1.905, -12.836], [-1.056, -0.27, -12.663], [-2.033, -5.868, -12.669], [-7.319, -4.907, -12.537], [-5.006, -4.306, -12.537], [-5.762, 1.003, -12.395], [-3.478, -0.978, -12.395], [-3.078, -7.688, -11.828], [-4.377, 1.508, -10.413], [-4.858, -1.499, -10.414], [-1.138, -1.504, -10.337], [-1.943, -4.649, -10.338], [-4.92, 4.603, -10.289], [-1.583, 1.56, -10.288], [-4.32, -4.594, -10.291], [-7.652, -1.554, -10.286], [-1.54, -3.076, -9.313], [-4.619, 3.037, -9.287], [-4.619, 0.005, -9.283], [-4.617, -3.028, -9.288], [-1.545, -0.003, -9.245], [-7.692, 0.011, -9.244], [-4.631, -6.129, -9.218], [-7.684, -3.098, -9.216], [-6.159, 3.045, -8.196], [-3.076, -3.037, -8.196], [-6.15, 0.029, -8.181], [-3.086, -0.02, -8.181], [-3.094, 3.092, -8.173], [-6.142, -3.084, -8.173], [-3.081, -6.154, -8.146], [-3.077, -9.231, -8.146], [-6.152, -1.528, -7.094], [-3.083, 1.535, -7.094], [-6.16, 4.599, -7.092], [-3.077, -4.592, -7.093], [-6.157, -4.614, -7.076], [-6.16, 1.541, -7.073], [-3.076, -1.533, -7.074], [-3.079, -7.693, -7.066], [-4.616, -4.612, -5.991], [-4.619, 4.616, -5.992], [-1.537, -1.543, -5.99], [-4.619, -1.536, -5.992], [-4.616, 1.54, -5.991], [-1.546, 1.539, -5.989], [-7.689, -1.535, -5.99], [-1.542, -4.611, -5.99], [-4.619, -3.074, -4.9], [-4.618, 0.001, -4.9], [-4.617, 3.078, -4.9], [-7.697, 0.004, -4.901], [-1.54, -3.077, -4.897], [-1.539, -0.001, -4.901], [-4.618, -6.155, -4.902], [-7.697, -3.078, -4.902], [-3.079, -6.157, -3.81], [-3.079, -3.079, -3.81], [-3.079, 0.0, -3.81], [-6.157, -3.079, -3.81], [-6.157, 0.0, -3.81], [-6.157, 3.079, -3.81], [0.0, 0.0, -3.81], [-6.157, -6.157, -3.81], [-3.079, -4.618, -2.721], [-3.079, -1.539, -2.721], [-3.079, 1.539, -2.721], [-6.157, -1.539, -2.721], [-6.157, 1.539, -2.721], [-6.157, 4.618, -2.721], [-3.079, -7.696, -2.721], [-6.157, -4.618, -2.721], [-7.696, -1.539, -1.633], [-1.539, -4.618, -1.633], [-1.539, -1.539, -1.633], [-4.618, -4.618, -1.633], [-4.618, -1.539, -1.633], [-4.618, 1.539, -1.633], [-7.696, -4.618, -1.633], [-1.539, 1.539, -1.633], [-7.696, 0.0, -0.544], [-1.539, -3.079, -0.544], [-1.539, 0.0, -0.544], [-4.618, -3.079, -0.544], [-4.618, 0.0, -0.544], [-4.618, 3.079, -0.544], [-7.696, -3.079, -0.544], [-4.618, -6.157, -0.544], [-6.157, -3.079, 0.544], [-6.157, 0.0, 0.544], [-6.157, 3.079, 0.544], [-3.079, -6.157, 0.544], [-3.079, -3.079, 0.544], [-3.079, 0.0, 0.544], [-6.157, -6.157, 0.544], [0.0, 0.0, 0.544], [-6.157, -1.539, 1.633], [-6.157, 1.539, 1.633], [-6.157, 4.618, 1.633], [-3.079, -4.618, 1.633], [-3.079, -1.539, 1.633], [-3.079, 1.539, 1.633], [-6.157, -4.618, 1.633], [-3.079, -7.696, 1.633], [-4.618, -4.618, 2.721], [-4.618, -1.539, 2.721], [-4.618, 1.539, 2.721], [-7.696, -1.539, 2.721], [-1.539, -4.618, 2.721], [-1.539, -1.539, 2.721], [-1.539, 1.539, 2.721], [-7.696, -4.618, 2.721], [-4.618, -3.079, 3.81], [-4.618, 0.0, 3.81], [-4.618, 3.079, 3.81], [-7.696, 0.0, 3.81], [-1.539, -3.079, 3.81], [-1.539, 0.0, 3.81], [-4.618, -6.157, 3.81], [-7.696, -3.079, 3.81], [-3.078, -6.158, 4.898], [-3.078, -3.08, 4.898], [-3.077, -0.001, 4.898], [-6.157, -3.081, 4.898], [-6.158, -0.002, 4.898], [-6.156, 3.077, 4.898], [-0.0, -0.002, 4.898], [-3.078, 3.077, 4.898], [-3.078, -7.698, 5.989], [-6.158, -1.542, 5.99], [-6.158, 1.537, 5.99], [-3.077, 1.538, 5.99], [-3.076, -1.54, 5.991], [-3.079, -4.618, 5.991], [-6.156, 4.615, 5.991], [-6.156, -4.62, 5.992], [-4.616, -1.54, 7.074], [-7.697, -1.546, 7.076], [-4.618, 1.532, 7.074], [-4.616, -7.697, 7.077], [-1.539, -4.617, 7.079], [-4.617, -4.622, 7.08], [-1.537, -1.549, 7.08], [-7.696, -4.62, 7.08], [-1.528, -0.004, 8.162], [-7.707, -0.004, 8.162], [-4.626, 3.07, 8.164], [-4.609, -3.078, 8.164], [-4.617, -0.004, 8.173], [-7.689, -3.082, 8.184], [-4.626, -6.162, 8.184], [-1.538, -3.083, 8.19], [-6.176, 0.001, 9.245], [-3.058, -0.013, 9.245], [-3.074, -6.158, 9.259], [-0.003, -0.011, 9.26], [-6.126, -3.081, 9.26], [-3.11, 3.069, 9.26], [-3.094, -3.086, 9.272], [-6.139, 3.074, 9.273], [-6.143, -1.531, 10.334], [-3.093, 1.519, 10.334], [-3.036, -1.549, 10.351], [-6.198, 1.536, 10.351], [-6.157, -4.624, 10.347], [-3.08, -7.702, 10.356], [-3.112, -4.628, 10.374], [-6.124, 4.616, 10.376], [-4.565, -1.176, 11.386], [-4.67, 1.16, 11.384], [-7.686, -1.743, 11.397], [-4.63, -7.502, 11.398], [-4.657, -4.963, 11.417], [-7.656, -4.287, 11.423], [-1.58, -4.423, 11.448], [-1.499, -1.746, 11.448], [-8.066, 0.214, 13.409], [-1.168, -0.231, 13.411], [-3.532, -1.043, 13.592], [-5.702, 1.025, 13.594], [-4.975, -4.277, 13.622], [-4.26, 4.257, 13.626], [-6.553, -2.033, 13.842], [-2.694, 2.001, 13.845], [-1.538, -3.09, 13.908], [-3.082, -7.708, 14.582], [-3.459, -5.204, 14.96], [-5.78, 5.179, 14.967], [-4.12, -2.673, 15.016], [-5.121, 2.655, 15.022], [-4.621, -0.014, 15.197], [-4.42, -6.874, 16.262], [-7.9, -2.388, 16.265], [-6.155, -4.63, 16.341], [-7.16, 0.511, 16.381], [-2.084, -0.542, 16.383], [-5.609, -1.715, 16.418], [-2.64, -3.515, 16.416], [-3.633, 1.685, 16.419], [-6.606, 3.488, 16.42], [-3.608, -5.201, 17.583], [-4.624, -0.015, 17.67], [-5.633, 5.175, 17.589], [-3.082, -7.709, 17.832], [-4.118, -2.605, 17.782], [-5.127, 2.573, 17.779], [-6.696, -2.081, 19.048], [-1.546, -3.096, 19.065], [-2.546, 2.05, 19.046], [-0.95, -0.159, 19.057], [-5.044, -4.283, 19.036], [-6.096, 0.887, 19.054], [-3.154, -0.922, 19.055], [-7.267, -4.986, 19.028], [-2.147, -6.026, 19.066], [-3.083, -7.713, 20.35], [-4.119, -2.596, 20.319], [-5.126, 2.564, 20.308], [-5.643, 5.12, 20.462], [-3.601, -5.148, 20.495], [-4.624, -0.019, 20.438], [-6.174, -4.644, 21.723], [-7.178, 0.503, 21.731], [-2.054, -0.529, 21.734], [-6.597, 3.433, 21.725], [-4.552, -6.824, 21.751], [-5.57, -1.696, 21.733], [-2.651, -3.468, 21.744], [-3.677, 1.661, 21.718], [-7.775, -2.446, 21.752], [-5.662, 5.11, 22.992], [-3.596, -5.146, 23.029], [-4.612, -0.018, 22.973], [-5.136, 2.545, 23.152], [-3.089, -7.723, 23.166], [-4.107, -2.574, 23.166]]}, "structure_relaxed_in_r2scan": {"lattice_angstrom": [[-6.157, 6.157, 0.0], [-3.079, -9.236, 0.0], [-0.516, 2.539, 39.811]], "species": ["Si", "Si", "Si", "Si", "Si", "Si", "Zr", "Zr", "Zr", "Ni", "Ni", "Ni", "Ni", "Ni", "Ni", "Zr", "Zr", "Zr", "Si", "Si", "Si", "Si", "Si", "Si", "Ni", "Si", "Si", "Si", "Si", "Si", "Si", "Si", "Si", "C", "C", "C", "C", "C", "C", "C", "C", "Si", "Si", "Si", "Si", "Si", "Si", "Si", "Si", "C", "C", "C", "C", "C", "C", "C", "C", "Si", "Si", "Si", "Si", "Si", "Si", "Si", "Si", "C", "C", "C", "C", "C", "C", "C", "C", "Si", "Si", "Si", "Si", "Si", "Si", "Si", "Si", "C", "C", "C", "C", "C", "C", "C", "C", "Si", "Si", "Si", "Si", "Si", "Si", "Si", "Si", "C", "C", "C", "C", "C", "C", "C", "C", "Si", "Si", "Si", "Si", "Si", "Si", "Si", "Si", "C", "C", "C", "C", "C", "C", "C", "C", "Si", "Si", "Si", "Si", "Si", "Si", "Si", "Si", "C", "C", "C", "C", "C", "C", "C", "C", "Si", "Si", "Si", "Si", "Si", "Si", "Si", "Si", "C", "C", "C", "C", "C", "C", "C", "C", "Si", "Si", "Si", "Si", "Si", "Si", "Si", "Si", "C", "C", "C", "C", "C", "C", "C", "C", "Si", "Si", "Si", "Si", "Si", "Si", "Si", "Si", "C", "C", "C", "C", "C", "C", "C", "C", "Si", "Si", "Si", "Si", "Si", "Si", "Si", "Si", "Si", "Si", "Si", "Si", "Si", "Si", "Zr", "Zr", "Zr", "Ni", "Ni", "Ni", "Ni", "Ni", "Ni", "Si", "Si", "Zr", "Zr", "Zr", "Si", "Si", "Si", "Si", "Ni", "Ni", "Ni", "Ni", "Ni", "Ni", "Zr", "Zr", "Zr", "Si", "Si", "Si", "Si", "Si", "Si", "Ni", "Ni", "Ni", "Ni", "Ni", "Ni", "Zr", "Zr", "Zr", "Si", "Si", "Si", "Si", "Si", "Si", "Ni", "Ni", "Ni", "Ni", "Ni", "Ni"], "cartesian_positions_angstrom": [[-7.737, -2.434, -15.421], [-4.58, -6.781, -15.421], [-2.667, -3.436, -15.392], [-6.586, 3.459, -15.392], [-3.734, 1.698, -15.38], [-5.498, -1.688, -15.384], [-2.085, -0.515, -15.404], [-7.163, 0.531, -15.407], [-6.157, -4.611, -15.34], [-3.076, -7.681, -14.13], [-5.638, 5.145, -14.088], [-3.606, -5.124, -14.085], [-4.622, 0.005, -14.14], [-4.079, -2.611, -13.853], [-5.165, 2.625, -13.867], [-1.544, -3.071, -12.875], [-2.664, 1.908, -12.83], [-6.571, -1.892, -12.83], [-1.033, -0.282, -12.676], [-2.052, -5.862, -12.676], [-7.318, -4.917, -12.53], [-5.007, -4.307, -12.526], [-5.742, 0.94, -12.419], [-3.498, -0.921, -12.417], [-3.077, -7.694, -11.824], [-4.384, 1.502, -10.4], [-4.854, -1.496, -10.399], [-1.184, -1.538, -10.324], [-1.898, -4.615, -10.323], [-4.937, 4.589, -10.281], [-1.595, 1.578, -10.293], [-4.302, -4.585, -10.28], [-7.642, -1.573, -10.292], [-1.54, -3.077, -9.246], [-4.618, 3.028, -9.279], [-4.618, 0.003, -9.271], [-4.619, -3.024, -9.279], [-1.552, 0.001, -9.252], [-7.685, 0.004, -9.252], [-4.624, -6.126, -9.216], [-7.69, -3.107, -9.216], [-6.156, 3.039, -8.174], [-3.081, -3.035, -8.174], [-6.153, 0.029, -8.172], [-3.084, -0.026, -8.172], [-3.087, 3.09, -8.171], [-6.149, -3.087, -8.171], [-3.073, -6.156, -8.15], [-3.085, -9.233, -8.15], [-6.156, -1.532, -7.089], [-3.081, 1.536, -7.09], [-6.16, 4.602, -7.085], [-3.077, -4.599, -7.084], [-6.158, -4.616, -7.075], [-6.155, 1.536, -7.057], [-3.081, -1.533, -7.058], [-3.079, -7.695, -7.065], [-4.617, -4.617, -5.991], [-4.62, 4.619, -5.992], [-1.538, -1.543, -5.986], [-4.624, -1.536, -5.986], [-4.612, 1.539, -5.987], [-1.546, 1.538, -5.99], [-7.691, -1.536, -5.989], [-1.541, -4.612, -5.986], [-4.62, -3.078, -4.898], [-4.618, 0.001, -4.894], [-4.616, 3.08, -4.898], [-7.698, 0.002, -4.897], [-1.539, -3.078, -4.893], [-1.538, -0.001, -4.897], [-4.618, -6.157, -4.899], [-7.696, -3.078, -4.899], [-3.079, -6.157, -3.81], [-3.079, -3.079, -3.81], [-3.079, 0.0, -3.81], [-6.157, -3.079, -3.81], [-6.157, 0.0, -3.81], [-6.157, 3.079, -3.81], [0.0, 0.0, -3.81], [-6.157, -6.157, -3.81], [-3.079, -4.618, -2.721], [-3.079, -1.539, -2.721], [-3.079, 1.539, -2.721], [-6.157, -1.539, -2.721], [-6.157, 1.539, -2.721], [-6.157, 4.618, -2.721], [-3.079, -7.696, -2.721], [-6.157, -4.618, -2.721], [-7.696, -1.539, -1.633], [-1.539, -4.618, -1.633], [-1.539, -1.539, -1.633], [-4.618, -4.618, -1.633], [-4.618, -1.539, -1.633], [-4.618, 1.539, -1.633], [-7.696, -4.618, -1.633], [-1.539, 1.539, -1.633], [-7.696, 0.0, -0.544], [-1.539, -3.079, -0.544], [-1.539, 0.0, -0.544], [-4.618, -3.079, -0.544], [-4.618, 0.0, -0.544], [-4.618, 3.079, -0.544], [-7.696, -3.079, -0.544], [-4.618, -6.157, -0.544], [-6.157, -3.079, 0.544], [-6.157, 0.0, 0.544], [-6.157, 3.079, 0.544], [-3.079, -6.157, 0.544], [-3.079, -3.079, 0.544], [-3.079, 0.0, 0.544], [-6.157, -6.157, 0.544], [0.0, 0.0, 0.544], [-6.157, -1.539, 1.633], [-6.157, 1.539, 1.633], [-6.157, 4.618, 1.633], [-3.079, -4.618, 1.633], [-3.079, -1.539, 1.633], [-3.079, 1.539, 1.633], [-6.157, -4.618, 1.633], [-3.079, -7.696, 1.633], [-4.618, -4.618, 2.721], [-4.618, -1.539, 2.721], [-4.618, 1.539, 2.721], [-7.696, -1.539, 2.721], [-1.539, -4.618, 2.721], [-1.539, -1.539, 2.721], [-1.539, 1.539, 2.721], [-7.696, -4.618, 2.721], [-4.618, -3.079, 3.81], [-4.618, 0.0, 3.81], [-4.618, 3.079, 3.81], [-7.696, 0.0, 3.81], [-1.539, -3.079, 3.81], [-1.539, 0.0, 3.81], [-4.618, -6.157, 3.81], [-7.696, -3.079, 3.81], [-3.077, -6.158, 4.897], [-3.079, -3.078, 4.898], [-3.077, -0.0, 4.898], [-6.157, -3.079, 4.898], [-6.159, -0.0, 4.898], [-6.156, 3.077, 4.897], [-0.002, 0.0, 4.897], [-3.078, 3.079, 4.899], [-3.078, -7.697, 5.987], [-6.159, -1.541, 5.989], [-6.158, 1.538, 5.989], [-3.076, 1.54, 5.989], [-3.077, -1.539, 5.988], [-3.077, -4.618, 5.988], [-6.157, 4.616, 5.987], [-6.158, -4.618, 5.992], [-4.618, -1.536, 7.073], [-7.7, -1.545, 7.078], [-4.616, 1.535, 7.073], [-4.613, -7.692, 7.077], [-1.54, -4.612, 7.078], [-4.614, -4.621, 7.077], [-1.538, -1.546, 7.077], [-7.7, -4.615, 7.078], [-1.525, -0.001, 8.155], [-7.709, -0.001, 8.155], [-4.627, 3.074, 8.154], [-4.609, -3.076, 8.155], [-4.617, -0.001, 8.168], [-7.693, -3.081, 8.183], [-4.619, -6.156, 8.181], [-1.539, -3.079, 8.187], [-6.177, 0.005, 9.238], [-3.056, -0.007, 9.237], [-3.068, -6.154, 9.264], [-0.009, -0.005, 9.265], [-6.126, -3.077, 9.25], [-3.109, 3.075, 9.247], [-3.096, -3.078, 9.265], [-6.138, 3.076, 9.266], [-6.144, -1.533, 10.307], [-3.09, 1.532, 10.302], [-3.028, -1.541, 10.338], [-6.204, 1.539, 10.339], [-6.158, -4.619, 10.335], [-3.079, -7.698, 10.367], [-3.106, -4.615, 10.373], [-6.128, 4.614, 10.376], [-4.574, -1.165, 11.363], [-4.655, 1.167, 11.362], [-7.663, -1.716, 11.398], [-4.654, -7.507, 11.396], [-4.663, -4.922, 11.418], [-7.65, -4.322, 11.425], [-1.57, -4.447, 11.452], [-1.507, -1.718, 11.454], [-8.074, 0.194, 13.411], [-1.158, -0.226, 13.421], [-3.58, -1.089, 13.592], [-5.66, 1.063, 13.593], [-4.973, -4.283, 13.634], [-4.267, 4.246, 13.634], [-6.603, -2.059, 13.87], [-2.66, 2.005, 13.872], [-1.539, -3.094, 13.925], [-3.082, -7.714, 14.628], [-3.443, -5.214, 14.95], [-5.796, 5.177, 14.96], [-4.135, -2.709, 15.029], [-5.111, 2.678, 15.037], [-4.624, -0.016, 15.198], [-4.434, -6.857, 16.286], [-7.889, -2.411, 16.291], [-6.161, -4.636, 16.343], [-7.157, 0.52, 16.374], [-2.089, -0.557, 16.368], [-5.601, -1.709, 16.412], [-2.64, -3.514, 16.427], [-3.644, 1.676, 16.418], [-6.606, 3.48, 16.436], [-3.602, -5.202, 17.598], [-4.624, -0.016, 17.673], [-5.641, 5.168, 17.607], [-3.085, -7.713, 17.834], [-4.129, -2.612, 17.778], [-5.117, 2.577, 17.788], [-6.696, -2.087, 19.052], [-1.549, -3.098, 19.078], [-2.543, 2.058, 19.06], [-0.947, -0.156, 19.059], [-5.036, -4.284, 19.041], [-6.087, 0.889, 19.054], [-3.162, -0.926, 19.051], [-7.276, -4.987, 19.04], [-2.152, -6.033, 19.064], [-3.079, -7.716, 20.349], [-4.123, -2.593, 20.306], [-5.128, 2.561, 20.32], [-5.648, 5.121, 20.474], [-3.597, -5.152, 20.503], [-4.624, -0.019, 20.44], [-6.172, -4.638, 21.723], [-7.18, 0.5, 21.732], [-2.057, -0.532, 21.745], [-6.596, 3.435, 21.732], [-4.54, -6.824, 21.753], [-5.56, -1.699, 21.735], [-2.665, -3.463, 21.743], [-3.675, 1.659, 21.72], [-7.781, -2.445, 21.759], [-5.662, 5.111, 22.992], [-3.595, -5.142, 23.034], [-4.613, -0.018, 22.965], [-5.136, 2.544, 23.141], [-3.084, -7.714, 23.168], [-4.112, -2.577, 23.171]]}}], "notes_on_the_results": {"notes": ["the search could add or remove atoms at the chemical potentials given, as if from a reservoir, and the interface energy includes what that gained; had the two crystals been their only source, with pure elements left over, the same cells would give 3.09 J/m², or less if those elements reacted in turn"]}, "run_times": ["structure search with the learned potential PET-MAD, 2 runs (237 to 253 atoms): 1,092 to 1,119 s each on 16 vCPUs (AMD EPYC).", "r²SCAN relaxation in our DFT code, 2 runs (237 to 253 atoms): 209 to 491 s each on 16 vCPUs (AMD EPYC).", "r²SCAN single point in our DFT code (237 atoms): 2,143 s on 16 vCPUs (AMD EPYC).", "r²SCAN single point in our DFT code (253 atoms): 288 s on 16 vCPUs (AMD EPYC)."]}